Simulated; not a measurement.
{"formula": "Y3Sn2", "space_group": "P4/mbm", "property": "plasma frequency and Fermi velocity", "method": {"name": "r²SCAN", "program": "The DFT code and BoltzTraP2 26.3.1", "known_error": "In our tests on 28 metals, its plasma frequencies missed the measured ones by 13% in the median and were mostly too high, most of all in the magnets Fe and FeSn, at 1.7 and 2.6 times the measured."}, "notes": ["BoltzTraP2 interpolated the bands from 328 irreducible k-points. The sums over the Fermi surface are at 300 K, without spin–orbit coupling, averaged over magnetic domains. The plasma frequency is Drude's, unscreened. All electrons are taken to have one mean free path λ, which isn't calculated. Correlations that make electrons heavier are left out.", "These are the figures of the magnetic order that is given, and can change much with that order."], "caution": "The crystal's structure or ground state is in some doubt; see the notes after the results.", "values": {"plasma_frequency_eV": 2.63, "rms_fermi_velocity_1e5_m_per_s": 3.15, "resistivity_times_mean_free_path_1e-16_ohm_m2": 23.4, "lowest_plasma_frequency_eV": 1.5, "highest_plasma_frequency_eV": 3.04, "resistivity_times_mean_free_path_along_best_axis_1e-16_ohm_m2": 17.5, "resistivity_times_mean_free_path_along_worst_axis_1e-16_ohm_m2": 69.8}, "structure": {"cell": {"a": 8.036, "c": 4.421}, "sites": [["Y", "2a", 0, 0, 0], ["Y", "4h", 0.1692, 0.6692, 0.5], ["Sn", "4g", 0.3677, 0.8677, 0]], "relaxed_in": "r²SCAN", "starting_structure": "a calculated one from the Alexandria database"}, "ground_state": {"method": "r²SCAN", "program": "dft", "energy_above_hull_meV_per_atom": 79, "magnetic_order": "antiferromagnetic"}, "notes_on_the_results": {"notes": ["The plasma frequency is 3.04 eV in the ab plane and 1.50 along c, with a root mean square of 2.63. On their own k-mesh, these sums have 0.76 states per eV and atom at the Fermi level.", "The resistivity times λ is 17.5 × 10⁻¹⁶ Ω m² in the ab plane and 69.8 along c, with a harmonic mean of 23.4.", "The remaining notes are on the crystal's structure and ground state.", "Only some starts reach its moments, and DFT often gives such a metal moments that the real one lacks, so this one's may not be real."]}, "run_times": {"this_property": ["r²SCAN single point with band energies, 5 runs (10 atoms, 300 k-points, spin-polarised): from 32 s (bands at 60 k-points) to 87 s (bands at 320 k-points) on 16 vCPUs, summing to 4.8 min.", "BoltzTraP2, band interpolation and Boltzmann transport, 3 runs (10 atoms): from 4 s (16 bands, 60 irreducible k-points) to 4 s (18 bands, 328 irreducible k-points) on 4 vCPUs (AMD EPYC), summing to 12 s.", "Together these used 78 vCPU-minutes."]}}